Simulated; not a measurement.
{"formula": "AgSe2", "space_group": "Pnnm", "property": "band gap", "method": {"name": "HSE06, without phonons or spin–orbit coupling", "program": "dft", "known_error": "In our tests HSE06 closed several narrow gaps, of up to 0.3 eV, and an optical one of 0.75 eV. A zero can also be false where the real crystal has a lower symmetry."}, "notes": ["The calculation keeps the crystal's symmetry, so it could miss a gap that needs orbitals or charges to order, or atoms to pair."], "structure": {"cell": {"a": 5.275, "b": 6.584, "c": 4.063}, "sites": [["Ag", "2a", 0, 0, 0], ["Se", "4g", 0.1737, 0.3933, 0]], "relaxed_in": "r²SCAN", "starting_structure": "a calculated one from the Alexandria database"}, "values": {"band_gap_eV": 0.0}, "ground_state": {"method": "r²SCAN", "program": "dft", "energy_above_hull_meV_per_atom": 0, "band_gap_eV": 0.0, "magnetic_order": "none"}, "run_times": {"this_property": ["HSE06 single point with band energies (6 atoms, 96 k-points, bands at 9 k-points): 74 s on 16 vCPUs (Intel Xeon).", "HSE06 single point (6 atoms, 96 k-points): 32 s on 16 vCPUs (AMD EPYC).", "Together these used 28 vCPU-minutes."]}}